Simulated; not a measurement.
{"formula": "C12H16Cl4N2O6Pt", "space_group": "P-1", "property": "relaxed structure and formation energy", "method": {"name": "r²SCAN+rVV10", "program": "dft", "known_error": "On molecular and organic crystals with hydrogen in our tests, none with a Hubbard U, it put 14 formation energies 0.1 eV per atom below their measured enthalpies, and made volumes 5% too small, on average. Its competing phases and elements may have used any of our builds. Put on one zero, their energies agreed within 0.13 meV per atom in nine of ten, but about one magnetic run in fifty ended in another state."}, "notes": ["The values with spin–orbit coupling rest on a further run, with no atom moved. All the others leave it out.", "The hull is built from a list of measured and predicted phases of these elements, in the same method. Most of those were relaxed by a learned potential and then loosely by DFT, which in a few left the potential's cell as it was.", "In our tests the cohesive energies of 22 transition metals missed by 0.4 eV per atom on average, and a compound carries its elements' errors in proportion.", "The formation energy leaves out zero-point energy, which matters with so much hydrogen, and in our tests those of compounds rich in N–H bonds lay 0.06 to 0.19 eV per atom below their measured enthalpies.", "The cohesive energy is relative to free atoms, and not to free molecules.", "An organic compound can lie far above the hull and still keep, since its bonds change only over high barriers.", "The groups are judged by their atoms' distances, and leave out bonds to metals.", "A label such as H1 counts that element's sites, in the structure's order.", "The formation energy is relative to N₂ molecules, H₂ molecules, fcc Pt, graphite, O₂ molecules and Cl₂ molecules.", "Our list of phases has no other structure of this formula, so none was compared.", "With spin–orbit coupling a gap in r²SCAN+rVV10 is usually too narrow, so it needn't be nearer the real one than the gap without."], "caution": "Some of these results are doubtful; see the notes after them.", "values": {"formation_energy_eV_per_atom": -0.52, "energy_above_hull_meV_per_atom": 157, "cohesive_energy_eV_per_atom": 4.62, "band_gap_eV": 1.6, "gap_is_direct": false, "least_direct_gap_eV": 1.62, "density_g_per_cm3": 2.33, "volume_Å3_per_atom": 10.79, "magnetic_order": "none", "formation_energy_with_spin_orbit_eV_per_atom": -0.519, "band_gap_with_spin_orbit_eV": 1.34, "least_direct_gap_with_spin_orbit_eV": 1.37, "covalent_groups_of_non_metals_per_formula_unit": {"C6H6NO2": 2, "H2O": 2}, "dimensions_of_bonding": 0, "is_polar": false, "nearest_neighbours_Å": {"H–O": 0.97, "N–H": 1.03, "H–C": 1.08, "C–O": 1.22, "C–C": 1.38, "H–Cl": 2.25, "Pt–Cl": 2.31}, "neighbours": {"N": "1 H at 1.03 Å and 2 C at 1.34 Å (C–N–C 123°)", "H1, H2, H5 and H8": "1 C at 1.08 Å", "H3": "1 O at 0.97 Å, facing 1 Cl at 2.36 Å (O–H···Cl 139°)", "H4 and H6": "1 O at 0.98 to 1.02 Å, facing 1 O at 1.52 to 1.70 Å (O–H···O 166 to 167°)", "H7": "1 N at 1.03 Å, facing 1 Cl at 2.25 Å (N–H···Cl 147°)", "Pt": "4 Cl (2 at 2.31 and 2 at 2.32 Å) [PtCl₄ square]", "C1": "3 C (2 at 1.39 and 1 at 1.49 Å)", "C2": "2 O at 1.22 and 1.31 Å (125° apart) and 1 C at 1.49 Å", "C3 and C4": "1 H at 1.08 Å and 2 C at 1.38 to 1.39 Å (C–C–C 119°)", "C5 and C6": "1 H at 1.08 Å, 1 N at 1.34 Å and 1 C at 1.38 Å (N–C–C 120°)", "O1": "1 C at 1.22 Å", "O2": "1 H at 1.02 Å and 1 C at 1.31 Å", "O3": "2 H at 0.97 and 0.98 Å (106° apart)", "Cl1": "1 H at 2.25 Å (bonded to another atom) and 1 Pt at 2.31 Å", "Cl2": "1 Pt at 2.32 Å"}, "lowest_mixture_of_other_formulas": [{"formula": "(H3O)Cl·2H2O", "space_group": "Cc", "share_of_atoms": 0.307, "formation_energy_eV_per_atom": -1.036, "structure_is_from": "the Materials Project"}, {"formula": "C", "share_of_atoms": 0.261}, {"formula": "NH4Cl", "space_group": "P-43m", "share_of_atoms": 0.23, "formation_energy_eV_per_atom": -0.706, "structure_is_from": "the Materials Project"}, {"formula": "CO2", "space_group": "Pa-3", "share_of_atoms": 0.094, "formation_energy_eV_per_atom": -1.384, "structure_is_from": "the Materials Project"}, {"formula": "(NH4)2PtCl6", "space_group": "P2_1/c", "share_of_atoms": 0.089, "formation_energy_eV_per_atom": -0.754, "structure_is_by_analogy": true}, {"formula": "Pt", "share_of_atoms": 0.019}], "energy_above_that_mixture_meV_per_atom": 157}, "measured": ["Measured at 173 K: a = 6.955 Å, b = 8.519 Å, c = 8.980 Å, α = 86.46°, β = 73.02° and γ = 66.47° (Adams et al., Crystal Growth & Design, 2006; COD 4504599). The relaxed volume is 5.0% smaller. In the measured cell, the relaxed fractional coordinates put every atom but H within 0.11 Å of its measured place, and every H within 0.27 Å. A measured place of H is often rough, above all where it was found with X-rays, which hardly see H and put it too near the atom that it is bonded to.", "Measured: volume 11.36 Å³/atom (173 K, diffraction)."], "structure": {"cell": {"a": 6.902, "b": 8.415, "c": 8.721, "alpha": 86.2, "beta": 71.68, "gamma": 67.22}, "sites": [["N", "2i", 0.4519, 0.1724, 0.7872], ["H", "2i", 0.0428, 0.5508, 0.7943], ["H", "2i", 0.1737, 0.0477, 0.6028], ["H", "2i", 0.3118, 0.7279, 0.7107], ["H", "2i", 0.3538, 0.4075, 0.3749], ["H", "2i", 0.3818, 0.4137, 0.8831], ["H", "2i", 0.3466, 0.6874, 0.5293], ["H", "2i", 0.4098, 0.8809, 0.1753], ["H", "2i", 0.5121, 0.9319, 0.697], ["Pt", "1a", 0, 0, 0], ["C", "2i", 0.0884, 0.308, 0.6887], ["C", "2i", 0.1146, 0.6213, 0.3623], ["C", "2i", 0.1433, 0.414, 0.7691], ["C", "2i", 0.2178, 0.1322, 0.6614], ["C", "2i", 0.328, 0.3418, 0.8188], ["C", "2i", 0.4027, 0.0667, 0.7123], ["O", "2i", 0.1803, 0.7167, 0.4126], ["O", "2i", 0.2095, 0.4526, 0.3466], ["O", "2i", 0.4218, 0.6991, 0.6041], ["Cl", "2i", 0.1192, 0.1214, 0.1641], ["Cl", "2i", 0.2931, 0.7389, 0.9845]], "relaxed_in": "r²SCAN+rVV10", "before_relaxation": {"source": "a measured one from the Crystallography Open Database", "space_group": "P-1", "cell": {"a": 6.955, "b": 8.519, "c": 8.98, "alpha": 86.46, "beta": 73.02, "gamma": 66.47}, "sites": [["N", "2i", 0.4469, 0.1795, 0.7966], ["H", "2i", 0.0451, 0.5307, 0.7948], ["H", "2i", 0.1948, 0.0638, 0.6103], ["H", "2i", 0.325, 0.731, 0.685], ["H", "2i", 0.326, 0.431, 0.393], ["H", "2i", 0.3498, 0.4149, 0.8838], ["H", "2i", 0.353, 0.686, 0.543], ["H", "2i", 0.4383, 0.8613, 0.1716], ["H", "2i", 0.4998, 0.9585, 0.7011], ["Pt", "1a", 0, 0, 0], ["C", "2i", 0.0893, 0.3089, 0.6927], ["C", "2i", 0.1125, 0.6216, 0.3612], ["C", "2i", 0.1358, 0.4146, 0.7751], ["C", "2i", 0.2252, 0.1363, 0.6646], ["C", "2i", 0.3172, 0.3459, 0.8273], ["C", "2i", 0.4062, 0.074, 0.7188], ["O", "2i", 0.1722, 0.7181, 0.4116], ["O", "2i", 0.2118, 0.4548, 0.346], ["O", "2i", 0.4081, 0.7026, 0.6078], ["Cl", "2i", 0.1192, 0.1191, 0.1599], ["Cl", "2i", 0.2941, 0.741, 0.9841]]}}, "notes_on_the_results": {"notes": ["DFT reaches this structure both by itself and after a learned potential has taken the relaxation's first steps. No distortion of lower symmetry was looked for, except any that an order of spins or orbitals brings, so the crystal may be unstable against one.", "The strongest bonds, judged by their lengths, form separate C₆H₆O₂N, PtCl₄ and H₂O groups, and the shortest contact between those is H–O at 1.52 Å. Between atoms other than H it is O–O at 2.53 Å.", "No moments survive from a start with parallel spins.", "The band gap is indirect, from the zone-boundary point k = (0.5, 0, 0.5) to the zone-boundary point k = (0, 0.5, −0.5). The least direct gap lies at the zone-boundary point k = (0, 0.5, −0.5). Here k is in the reciprocal axes of the conventional cell.", "In our tests on crystals of molecules, so narrow a gap in r²SCAN+rVV10 was typically 25 to 40% narrower than HSE06's."]}, "run_times": {"relaxation_and_ground_state": ["The learned potential PET-MAD, first guess at the structure, which DFT may not use (41 atoms): 25 s on 4 vCPUs (Intel Xeon).", "r²SCAN+rVV10 single point, 3 runs (41 atoms): from 6 s (18 k-points) to 13 s (24 k-points, spin-polarised) on 16 vCPUs (AMD EPYC), summing to 31 s.", "r²SCAN+rVV10 relaxation, 4 runs (41 atoms): from 20 s (96 k-points, 2 steps) to 35 s (24 k-points, 14 steps) on 16 vCPUs (AMD EPYC), summing to 99 s.", "r²SCAN+rVV10 single point with band energies, 3 runs (41 atoms, 24 k-points): from 10 s (bands at 30 k-points) to 22 s (bands at 59 k-points) on 16 vCPUs (AMD EPYC), summing to 50 s.", "r²SCAN+rVV10+SOC single point with band energies, 2 runs (41 atoms, 18 k-points): 17 s (bands at 13 k-points) and 22 s (with a search for the band edges over many further k-points) on 16 vCPUs (AMD EPYC).", "Together these used 60 vCPU-minutes."]}}